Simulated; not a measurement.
{"material": "amorphous Si₉₁B₉ oxynitride with 85% N", "family": "silicate glasses and oxynitrides", "design": {"base": "Si", "second": "B", "second_percent": 9, "third": null, "third_percent": 0, "fourth": null, "fourth_percent": 0, "nitrogen": 85}, "nominal_atomic_percent": {"B": 3.79, "N": 49.16, "O": 8.68, "Si": 38.37}, "method": "One cell of this glass, which learned potentials quenched from the melt and DFT then relaxed. One cell's values scatter about the glass's. Springs kept the hot anions from pairing. So fast a quench leaves more disorder than a real glass has, and the composition may really crystallise or unmix. VASP then calculated the cells in r²SCAN+rVV10 at one k-point, without spin. A cell counts as relaxed if no force is over 0.15 eV/Å. A learned potential proposes how the ions follow a strain or a field, and directions in which it slides are pinned. That can leave one cell's modulus a fifth too high. The moduli are Voigt's averages, an upper bound. Neighbours are counted within 1.32 times the cation's usual distance to its three nearest anions, and their means are over the cations. The mean bond length averages each kind of bond's median. The formation energy is from the elements' crystals and molecules, whose runs had their own cutoff and k-meshes, with no correction. The electrons' responses are plain r²SCAN's. The spectrum is of independent electrons on a finer mesh, with the empty bands raised by HSE06's shift. Tauc's line is fitted where α is 30,000 to 200,000 per cm, and no gap is given where it ends well below the cells' lowest transitions. The index is at 633 nm, from ε∞ in a finite field, with that spectrum's dispersion.", "check_against_measurements": {"summary": "Against measurements on dense films and bulk glasses of oxides and oxynitrides, this method's mean error, and its root-mean-square error in a change, were: density 1% low and 5% (45 cases); Young's modulus 18% low and 21% (29 cases); index 1% high and 3% (34 cases); dielectric constant κ 3% low and 37% (76 cases); Tauc gap 13% low and 23% (31 cases, and 1 with no value). Over amorphous materials of all sorts, they were 1% high and 2% for 50 bond lengths, and 1% high and 13% for 53 coordination numbers. No formation energy or thermal conductivity was compared.", "properties": {"density": {"bar": "met", "least_change_taken_as_resolved": "12%"}, "Young's modulus": {"bar": "missed, with an error in a change of 21% (23% among films), against a bar of 11% and 64% for predicting no change", "least_change_taken_as_resolved": "26%"}, "refractive index": {"bar": "missed, with an error in a change of 4.1% among films, against a bar of 3.5% and 19% for predicting no change", "least_change_taken_as_resolved": "7%"}, "dielectric constant κ": {"bar": "missed, with an error in a change of 37% (45% among films), against a bar of 15% and 90% for predicting no change", "least_change_taken_as_resolved": "45%"}, "Tauc gap": {"bar": "missed, with an error in a change of 23%, against a bar of 9% and 39% for predicting no change", "least_change_taken_as_resolved": "26%"}, "mean bond length": {"bar": "missed, with an error in a change of 2.7% among films, against a bar of 2% and 22% for predicting no change", "least_change_taken_as_resolved": "4%"}, "mean coordination number": {"bar": "missed, with an error in a change of 13% (15% among films), against a bar of 10% and 69% for predicting no change", "least_change_taken_as_resolved": "17%"}}}, "caution": "Some of these results are doubtful; see the notes after them.", "atoms_in_the_cell": {"B": 4, "N": 50, "O": 9, "Si": 39}, "density_g_per_cm3": 2.884, "youngs_modulus_gpa": 225.789, "mean_coordination": 4.023, "mean_bond_length_angstrom": 1.711, "formation_energy_ev_per_atom": -1.275, "static_dielectric_constant": 7.478, "refractive_index": 1.951, "tauc_gap_ev": 4.288, "bulk_modulus_gpa": 149.577, "shear_modulus_gpa": 90.431, "electronic_dielectric_constant": 3.705, "hse06_gap_between_levels_at_gamma_ev": 3.62, "failures": [], "structure_from_the_learned_potential": {"cubic_cell_side_angstrom": 10.466, "positions_angstrom": {"B": [[0.403, 5.639, 1.063], [7.587, 3.37, 1.318], [5.816, 4.537, 7.375], [4.062, 7.351, 6.936]], "N": [[2.706, 4.558, 7.515], [7.932, 3.856, 4.807], [8.134, 9.955, 1.965], [3.835, 0.268, 2.767], [5.685, 8.269, 2.17], [1.138, 1.268, 8.458], [3.926, 2.029, 8.222], [1.739, 6.699, 8.928], [1.051, 4.573, 2.038], [7.579, 8.113, 7.054], [7.368, 6.283, 9.271], [4.658, 1.019, 5.429], [10.414, 2.766, 0.342], [6.648, 1.358, 6.854], [3.844, 6.44, 5.695], [7.193, 9.584, 4.79], [9.798, 5.453, 0.177], [0.687, 1.333, 2.113], [7.736, 3.849, 0.033], [0.156, 3.161, 3.808], [4.828, 3.707, 6.581], [4.15, 10.058, 9.028], [0.112, 2.775, 6.148], [3.297, 7.811, 2.621], [10.154, 5.371, 4.718], [1.81, 0.877, 4.592], [0.522, 9.161, 2.473], [0.189, 4.206, 8.506], [5.445, 4.438, 8.811], [2.481, 1.078, 0.164], [3.822, 9.053, 4.633], [7.495, 6.787, 4.402], [6.155, 9.094, 10.184], [1.482, 6.935, 4.058], [2.363, 4.001, 4.763], [0.607, 9.135, 7.708], [8.939, 10.32, 7.893], [3.889, 5.384, 2.333], [7.11, 1.341, 3.953], [6.664, 5.437, 6.737], [6.447, 3.388, 2.219], [8.979, 2.455, 8.491], [9.583, 8.211, 5.629], [3.901, 7.416, 0.037], [1.263, 6.839, 1.108], [8.628, 7.969, 0.715], [5.084, 7.409, 7.936], [0.988, 6.522, 6.69], [5.958, 5.762, 1.104], [10.368, 10.258, 10.395]], "O": [[5.073, 1.158, 0.663], [2.772, 4.837, 10.456], [3.043, 8.261, 7.127], [9.616, 0.325, 4.091], [5.673, 4.891, 4.108], [8.652, 2.887, 2.222], [9.512, 7.507, 8.646], [6.819, 1.112, 9.371], [3.316, 2.848, 1.901]], "Si": [[9.263, 8.628, 7.385], [1.565, 7.819, 7.671], [3.969, 3.735, 8.257], [7.878, 1.187, 8.131], [8.88, 6.805, 9.942], [0.092, 2.615, 7.841], [0.025, 10.37, 8.651], [5.59, 0.23, 9.893], [0.12, 6.899, 5.32], [1.09, 4.891, 3.845], [9.623, 9.323, 1.196], [7.841, 8.074, 5.348], [6.985, 5.377, 5.008], [3.439, 0.278, 4.496], [2.809, 4.346, 1.559], [9.445, 3.771, 9.782], [6.76, 6.863, 7.756], [1.247, 5.378, 7.953], [8.089, 10.453, 3.588], [3.431, 4.738, 5.939], [3.171, 7.461, 4.451], [7.436, 2.881, 3.513], [10.447, 2.898, 2.078], [0.599, 0.221, 3.366], [4.645, 6.921, 1.53], [4.743, 8.425, 9.353], [5.002, 1.93, 6.827], [1.315, 2.511, 4.937], [5.513, 4.779, 2.475], [2.89, 0.868, 8.981], [4.398, 9.117, 2.926], [6.536, 5.057, 10.097], [2.474, 6.52, 10.357], [9.603, 3.799, 5.087], [0.763, 1.232, 0.391], [6.413, 0.572, 5.326], [1.539, 7.787, 2.471], [3.644, 1.313, 1.407], [7.092, 8.738, 1.168]]}}, "structure_relaxed_by_dft": {"cubic_cell_side_angstrom": 10.452, "positions_angstrom": {"B": [[0.399, 5.627, 1.059], [7.568, 3.369, 1.31], [5.819, 4.532, 7.381], [4.066, 7.337, 6.917]], "N": [[2.689, 4.548, 7.485], [7.912, 3.855, 4.812], [8.127, 9.945, 1.961], [3.846, 0.279, 2.777], [5.687, 8.264, 2.174], [1.139, 1.271, 8.462], [3.914, 2.036, 8.23], [1.744, 6.693, 8.902], [1.047, 4.549, 2.029], [7.576, 8.1, 7.034], [7.366, 6.282, 9.26], [4.648, 1.023, 5.438], [10.389, 2.752, 0.354], [6.642, 1.35, 6.851], [3.851, 6.423, 5.681], [7.162, 9.571, 4.771], [9.786, 5.448, 0.173], [0.688, 1.322, 2.121], [7.722, 3.848, 0.029], [0.15, 3.141, 3.811], [4.824, 3.704, 6.589], [4.156, 10.046, 9.005], [0.117, 2.78, 6.15], [3.303, 7.802, 2.612], [10.132, 5.367, 4.683], [1.8, 0.86, 4.6], [0.52, 9.14, 2.473], [0.185, 4.206, 8.501], [5.433, 4.449, 8.813], [2.482, 1.05, 0.177], [3.805, 9.045, 4.635], [7.454, 6.775, 4.382], [6.154, 9.075, 10.171], [1.483, 6.933, 4.049], [2.369, 3.984, 4.746], [0.61, 9.132, 7.668], [8.932, 10.312, 7.867], [3.882, 5.376, 2.319], [7.088, 1.351, 3.948], [6.659, 5.433, 6.734], [6.434, 3.389, 2.209], [8.964, 2.455, 8.482], [9.563, 8.199, 5.593], [3.894, 7.414, 0.035], [1.27, 6.818, 1.106], [8.62, 7.956, 0.717], [5.08, 7.395, 7.924], [0.959, 6.514, 6.679], [5.961, 5.768, 1.116], [10.358, 10.233, 10.375]], "O": [[5.074, 1.157, 0.656], [2.776, 4.82, 10.425], [3.039, 8.246, 7.096], [9.588, 0.337, 4.091], [5.649, 4.853, 4.115], [8.646, 2.911, 2.233], [9.516, 7.516, 8.636], [6.821, 1.11, 9.363], [3.324, 2.844, 1.885]], "Si": [[9.256, 8.618, 7.358], [1.564, 7.809, 7.642], [3.95, 3.75, 8.266], [7.874, 1.186, 8.117], [8.877, 6.802, 9.923], [0.09, 2.615, 7.835], [0.026, 10.356, 8.63], [5.593, 0.224, 9.879], [0.113, 6.888, 5.292], [1.089, 4.865, 3.835], [9.616, 9.308, 1.197], [7.821, 8.06, 5.324], [6.959, 5.367, 5.009], [3.432, 0.279, 4.503], [2.801, 4.338, 1.556], [9.424, 3.758, 9.776], [6.753, 6.858, 7.748], [1.241, 5.371, 7.933], [8.065, 10.452, 3.581], [3.438, 4.725, 5.919], [3.169, 7.449, 4.452], [7.412, 2.892, 3.514], [10.428, 2.885, 2.08], [0.589, 0.213, 3.374], [4.641, 6.928, 1.529], [4.74, 8.412, 9.335], [4.995, 1.929, 6.84], [1.31, 2.498, 4.936], [5.5, 4.774, 2.476], [2.892, 0.863, 8.98], [4.403, 9.109, 2.931], [6.528, 5.062, 10.091], [2.473, 6.514, 10.33], [9.584, 3.798, 5.082], [0.762, 1.223, 0.399], [6.4, 0.575, 5.32], [1.543, 7.772, 2.464], [3.646, 1.305, 1.411], [7.088, 8.725, 1.171]]}}, "notes_on_the_results": {"known_limit": "Over the 6 cells of amorphous Si₉₁B₉ oxynitride with 85% N, 2 of the 23 B atoms have only two neighbours. The learned potential's fast quench often leaves such atoms, so boron's coordination here, and the properties that depend on it, needn't be a real glass's."}, "run_times": ["melt and quench on the learned potential PET-MAD-S 1.6 (with VASP's single points, to correct its pressure), 6 runs (97 to 102 atoms): 2,732 to 5,908 s each on 4 vCPUs (AMD EPYC, Intel Xeon).", "r²SCAN+rVV10 relaxation in VASP, 6 runs (97 to 102 atoms): 155 to 363 s each on 16 vCPUs (AMD EPYC, Intel Xeon).", "r²SCAN response to a field in VASP, 4 runs (97 to 102 atoms): 410 to 939 s each on 16 vCPUs (AMD EPYC, Intel Xeon).", "r²SCAN+rVV10 force constants in VASP, 4 runs (97 to 102 atoms): 540 to 729 s each on 16 vCPUs (AMD EPYC, Intel Xeon).", "r²SCAN+rVV10 elastic constants in VASP, 6 runs (97 to 102 atoms): 728 to 966 s each on 16 vCPUs (AMD EPYC).", "HSE06 levels in VASP, 4 runs (97 to 102 atoms): 94 to 132 s each on 16 vCPUs (AMD EPYC, Intel Xeon).", "r²SCAN optical spectrum in VASP, 4 runs (97 to 102 atoms): 319 to 517 s each on 16 vCPUs (AMD EPYC, Intel Xeon)."]}